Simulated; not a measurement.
{"fragment": "Mo((CH3)3CN)2(CH3NCH2)(N(CH3)2)", "formula": "MoC12H29N4", "face": "Mo(111)", "about": "Part of a network of reactions for the thermal atomic layer deposition of Mo on itself. The slab was cut from the crystal at rev-vdW-DF2's lattice (a = 3.149 Å), and is 9.7 Å thick, with its lowest 50% of atoms held. In rev-vdW-DF2 its surface energy is 8% above that of the lowest face that was tried, (110). In rev-vdW-DF2's tests of this slab with Cl, CO and an adatom, a finer k-mesh than the energies' moved an energy of adsorption by up to 0.03 eV (1.5%), a wider cell (where the site was the same) by 0.010 eV (0.6%), and more held layers by 0.06 eV (3.7%), where the percentages are of those energies' mean size.", "method": "Plane-wave PAW DFT. rev-vdW-DF2 made the structures and vibrations, from starts that learned potentials proposed, and r²SCAN+rVV10, optB88-vdW and RPBE are single points on those structures. optB88-vdW is close kin to rev-vdW-DF2, so their agreement shows little, and RPBE has no dispersion, so it binds large fragments too weakly. A star marks what is adsorbed. Each fragment is alone in its cell on a clean face, where a film that grows is crowded and rough. Energies are electronic, with no zero-point energy unless they say so. The slab is Mo108, with its lowest 54 atoms held, in a cell of 1.55 nm² by 27.5 Å, with a dipole correction. Its k-mesh is 2×2 shifted for structures and 2×2 shifted for energies, which are extrapolated from a Gaussian smearing of 0.2 eV. Each energy had a search for lower electronic states. rev-vdW-DF2's also tested for a magnet, and the other methods have spin only where it found one. Free molecules and solids were relaxed in rev-vdW-DF2 too, in cells and meshes of their own, and each method has one cutoff for them and the slab. Atoms count as bonded within 1.22 times the sum of their covalent radii plus 0.1 Å, and hollows of different stacking aren't told apart. Wavenumbers are with the slab held still, so by the reduced mass the stretch of a bond to one of its atoms is too low, by up to about half where that atom is much the lighter.", "search": "The learned potential PET-MAD relaxed 112 starts, which were made by docking it at random sites. It then tried 96 changes to the lowest. Another learned potential relaxed 144 more starts. DFT relaxed 4 of the proposed structures.", "known_errors": ["Against 9 binding energies of H, O and small molecules on Ru, Rh and Ir, derived from measurements, the mean absolute error was 0.33 eV (29% of the mean size) in rev-vdW-DF2, 0.49 (43%) in r²SCAN+rVV10, 0.33 (29%) in optB88-vdW and 0.29 (25%) in RPBE. In rev-vdW-DF2, all of them were too strong. RPBE's error is mostly that of NH₃ and two alkanes, which it binds too weakly or not at all. In rev-vdW-DF2, 7 differences between them of over 0.2 eV (0.61 on average) were 25% off, and 100% had the right sign. So rev-vdW-DF2 missed our pass mark (0.2 eV and 25%, with differences under 50% off and 85% right in sign). Trends between faces are barely tested. No measured case had a halogen, a precursor or a large ligand, or was on Mo or a compound.", "In all 26 whole reactions that were checked against tabulated enthalpies (of metal halides, carbonyls and RuO₄), all four methods put the way from the gaseous precursor to the film too far uphill, by a mean 1.6 to 1.9 eV a molecule (47% to 57% of the mean size). Their spread doesn't show this error, and how it's shared among the steps is unknown.", "A random 75 early fragments were searched again, about three times as hard and from another seed. In rev-vdW-DF2 that found a state over 0.1 eV lower (3% of a mean formation energy) in 6 of them, by at most 0.8 eV. The larger ones among them had had about 50 to 65 starts on PET-MAD, where later ones have 112."], "first_starts_that_became_something_else_on_PET-MAD": {"Mo((CH3)3CN)2(N(CH3)2)* + CH3NCH2*": 16, "Mo((CH3)3CN)2(CH3NCH2)* + N(CH3)2*": 11, "Mo((CH3)3CN)2* + N(CH3)2* + CH3NCH2*": 4, "Mo((CH3)3CN)2(N(CH3)2)(CH3NCH)* + H*": 2, "others": 2}, "formation_energy_eV": {"reaction": "Mo(solid) + 12 CH4(g) + 4 NH3(g) → Mo((CH3)3CN)2(CH3NCH2)(N(CH3)2)* + 15.5 H2(g)", "rev-vdW-DF2": 5.47, "r²SCAN+rVV10": 6.19, "optB88-vdW": 5.2, "RPBE": 12.4, "range": "7.20 eV, 98% of their mean size (0.99 eV without RPBE)", "signs": "agree"}, "in_rev-vdW-DF2": {"bonded": "Mo to 7 Mo; C to 2 Mo; N to 1 Mo (×2); N to 2 Mo (×2); C to 1 Mo (×2); H to 1 Mo (×2)", "bonds_to_the_slab_Å": {"Mo1–Mo(s)": [2.75, 2.76, 2.79, 2.92, 3.04, 3.18, 3.39], "C2–Mo(s)": [2.25, 2.4], "N5–Mo(s)": [2.17], "N23–Mo(s)": [2.09, 2.25], "C29–Mo(s)": [2.65], "H32–Mo(s)": [2.15], "N37–Mo(s)": [2.11, 2.13], "C38–Mo(s)": [2.48], "H40–Mo(s)": [2.1], "N42–Mo(s)": [2.17]}, "own_bonds_Å": {"Mo1–N5": 2.33, "C2–N5": 1.48, "N5–C6": 1.48, "C10–C14": 1.54, "C14–C15": 1.54, "C14–C19": 1.53, "Mo1–N23": 2.18, "C14–N23": 1.5, "C24–C28": 1.56, "C28–C29": 1.54, "C28–C33": 1.54, "Mo1–N37": 2.13, "C28–N37": 1.51, "Mo1–N42": 2.21, "C38–N42": 1.47, "N42–C43": 1.47}, "bader_charge_e": -2.36, "bader_charges_e": {"Mo1": 1.06, "C2": -0.1, "N5": -1.07, "C6": 0.28, "C10": 0.01, "C14": 0.34, "C15": 0.01, "C19": 0.01, "N23": -1.21, "C24": 0.01, "C28": 0.34, "C29": -0.06, "C33": -0.02, "N37": -1.17, "C38": 0.22, "N42": -1.09, "C43": 0.32}, "work_function_eV": {"clean": 4.27, "with_it": 3.13}, "d_band_centre_of_the_bonded_atoms_when_clean_eV": -0.15, "largest_move_of_a_slab_atom_Å": 0.26, "wavenumbers_cm-1": "73 78 90 107 108 119 127 133 143 155 161 169 174 177 190 195 200 205 218 219 225 231 241 249 263 267 276 281 282 299 305 320 355 369 379 393 421 424 437 476 484 489 491 505 525 554 555 559 611 751 758 851 857 871 874 880 880 882 902 915 957 968 974 986 988 1008 1016 1052 1064 1083 1087 1100 1115 1128 1135 1167 1173 1179 1182 1190 1234 1279 1325 1327 1329 1341 1347 1355 1361 1363 1378 1381 1392 1396 1400 1410 1413 1421 1422 1429 1433 1437 1439 1446 1454 1458 1463 1501 1523 2547 2551 2639 2796 2806 2860 2868 2878 2892 2918 2927 2936 2936 2942 2946 2948 2956 2958 2977 2991 3003 3004 3008 3019 3023 3038 3064 3075 3121", "poses_and_their_eV_above_it_on_the_structures_mesh": [["Mo to 7 Mo; C to 2 Mo; N to 1 Mo (×2); N to 2 Mo (×2); C to 1 Mo (×2); H to 1 Mo (×2)", 0.0], ["Mo to 7 Mo; C to 2 Mo; N to 1 Mo (×2); C to 1 Mo (×2); H to 1 Mo (×2); N to 2 Mo (×2)", 0.0], ["Mo to 7 Mo; C to 2 Mo; H to 1 Mo (×2); N to 1 Mo (×3); C to 1 Mo; N to 2 Mo", 0.02]], "structure_Å": "Mo1 0.00 0.00 1.27; C2 2.46 -2.06 1.46; H3 2.81 -3.13 1.64; H4 3.07 -1.42 2.11; N5 1.02 -2.02 1.81; C6 0.81 -2.84 3.02; H7 1.09 -3.89 2.81; H8 1.44 -2.49 3.86; H9 -0.23 -2.83 3.35; C10 -2.72 -2.94 2.58; H11 -3.43 -3.36 1.83; H12 -3.05 -3.33 3.56; H13 -1.76 -3.40 2.32; C14 -2.70 -1.40 2.57; C15 -2.02 -0.89 3.85; H16 -2.40 -1.42 4.74; H17 -0.93 -1.01 3.83; H18 -2.23 0.18 3.99; C19 -4.16 -0.93 2.61; H20 -4.24 0.17 2.62; H21 -4.73 -1.23 1.71; H22 -4.67 -1.34 3.49; N23 -2.00 -0.88 1.35; C24 -0.66 2.23 3.99; H25 -0.17 1.26 3.86; H26 0.07 2.93 4.41; H27 -1.45 2.11 4.74; C28 -1.26 2.76 2.64; C29 -0.85 4.22 2.44; H30 0.23 4.32 2.20; H31 -1.03 4.83 3.34; H32 -1.52 4.66 1.66; C33 -2.79 2.76 2.78; H34 -3.10 3.42 3.61; H35 -3.17 1.75 3.01; H36 -3.26 3.12 1.85; N37 -0.86 1.94 1.44; C38 2.07 2.34 2.35; H39 3.10 2.49 2.71; H40 1.97 2.90 1.37; H41 1.38 2.88 3.02; N42 1.76 0.91 2.26; C43 2.32 0.30 3.47; H44 3.43 0.32 3.45; H45 1.99 0.87 4.36; H46 1.99 -0.73 3.59; Mo(s) -0.13 -0.11 -1.48; Mo(s) -0.18 2.45 -0.52; Mo(s) 2.11 -1.39 -0.66; Mo(s) -2.40 -1.46 -0.62; Mo(s) -2.34 1.03 0.23; Mo(s) -0.19 -2.69 0.14; Mo(s) 2.26 1.20 0.16; Mo(s) 4.25 -2.76 0.03; Mo(s) -0.18 5.15 0.05"}, "run_times": ["a search for a fragment's poses with the learned potential PET-MAD (154 atoms): 1,504 s on 16 vCPUs (AMD EPYC).", "relaxations with a learned potential, and not DFT (154 atoms): 21 s on one shared H100.", "rev-vdW-DF2 relaxation of a slab, 5 runs (108 to 154 atoms): 110 to 2,534 s each on 16 vCPUs (AMD EPYC, Intel Xeon).", "rev-vdW-DF2 single point on a slab, with a search for lower electronic states, 4 runs (108 to 154 atoms): 54 to 2,290 s each on 16 vCPUs (AMD EPYC, Intel Xeon).", "r²SCAN+rVV10 single point on a slab, with a search for lower electronic states, 2 runs (108 to 154 atoms): 322 to 330 s each on 16 vCPUs (AMD EPYC, Intel Xeon).", "optB88-vdW single point on a slab, with a search for lower electronic states, 2 runs (108 to 154 atoms): 64 to 112 s each on 16 vCPUs (AMD EPYC).", "RPBE single point on a slab, with a search for lower electronic states, 2 runs (108 to 154 atoms): 67 to 70 s each on 16 vCPUs (AMD EPYC).", "rev-vdW-DF2 force constants of an adsorbate by finite differences in the DFT code, 8 runs (154 atoms): 1,388 to 8,206 s each on 16 vCPUs (AMD EPYC, Intel Xeon)."]}